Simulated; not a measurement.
{"formula": "BaMgAlSn2", "space_group": "I-4m2", "property": "orbital make-up of the electronic states", "method": {"name": "r²SCAN, with Löwdin's projections of the states", "program": "our DFT code", "known_error": "In our tests on 61 crystals, our DFT code and VASP agreed within 0.05 eV on a centre and 1 point on a share nine times in ten, but another choice of orbitals often changes a share by 10 to 60% of itself, and typically moves a centre by 0.1 eV, or by 0.3 for an early metal's d and 0.7 for a metal's p."}, "notes": ["Our DFT code projects the states on free atoms' orbitals, made orthogonal by Löwdin's method, and our own script averages over energy, so counts and shares are approximate.", "A shell's centre is the mean energy of the middle 80% of its filled states, over all its element's atoms, and its marks are the means around their 10% and 90% points. Its count includes its share of the bonds, so a formally empty shell has one too.", "Energies are from the Fermi level, and states are counted down to −17 eV. A shell may have gaps between its marks, so its centre is a mean and needn't be a level. Weight in a distant band can pull a mark far out, and the centre too.", "Densities of states are of both spins, and are converged to about 5%, except beside narrow peaks and in dips. Those at the Fermi level are averaged over about 0.1 eV, so beside a steep edge they take in its tail.", "The rest of the states lies in shells that aren't named, such as most elements' outer s, or in no orbital, as between the atoms. Most metals' empty p shells aren't projected on, so their neighbours' counts and shares take in part of that weight.", "The empty d shell of Ba is projected on for the shares, and not for the counts.", "The d shell of Ba is wide enough to take in part of the neighbours' states, so its weight at the Fermi level can be too high.", "These states are calculated without spin–orbit coupling, which would split Ba 5p and Sn 5p."], "structure": {"cell": {"a": 4.696, "c": 12.9}, "sites": [["Ba", "2a", 0, 0, 0], ["Mg", "2c", 0, 0.5, 0.25], ["Al", "2d", 0, 0.5, 0.75], ["Sn", "4e", 0, 0, 0.3783]], "relaxed_in": "r²SCAN", "starting_structure": "a calculated one from the Alexandria database"}, "values": {"filled_shells": {"Ba 5p": {"electrons_per_atom": 6.0, "centre_eV": -14.08, "lower_mark_eV": -14.2, "upper_mark_eV": -13.8}, "Al 3p": {"electrons_per_atom": 2.3, "centre_eV": -3.53, "lower_mark_eV": -8.1, "upper_mark_eV": -0.8}, "Sn 5s": {"electrons_per_atom": 1.6, "centre_eV": -7.37, "lower_mark_eV": -9.0, "upper_mark_eV": -2.5}, "Sn 5p": {"electrons_per_atom": 3.5, "centre_eV": -2.47, "lower_mark_eV": -5.6, "upper_mark_eV": -0.6}}, "states_at_the_fermi_level_per_eV_per_atom": 0.41, "mean_states_per_eV_per_atom_in_ranges_from_the_fermi_level": {"−1.5 to 0 eV": 0.37, "−0.3 to 0 eV": 0.46, "0 to 0.3 eV": 0.32, "0 to 1.5 eV": 0.35}, "shares_at_the_fermi_level_percent": {"Sn 5p": 46, "Ba 5d": 22, "Al 3p": 12, "Sn 5s": 7, "the rest": 13}, "states_at_the_fermi_level_per_eV_per_atom_of_its_element": {"Ba 5d": 0.45, "Al 3p": 0.24, "Sn 5s": 0.076, "Sn 5p": 0.48}}, "ground_state": {"method": "r²SCAN", "program": "our DFT code", "energy_above_hull_meV_per_atom": 51, "magnetic_order": "none"}, "notes_on_the_results": {"notes": ["Within 1.5 eV of the Fermi level the density of states, per eV and atom and averaged over about 0.1 eV, is highest (0.68) at the upper end of that range. Within 1.5 eV of the Fermi level it is lowest (0.23) at +0.35 eV."]}, "run_times": {"this_property": ["Our DFT code, r²SCAN single point with density of states, 2 runs (5 atoms, 8×8×8 k-mesh, 15×15×15 k-mesh for the density of states): 44 to 56 s each on 4 vCPUs (AMD EPYC).", "Of these, the runs added for the analysis of the shells (methods run: r²SCAN) used 2.9 vCPU-minutes.", "Of these, the runs added for the analysis of the Fermi level (methods run: r²SCAN) used 3.7 vCPU-minutes.", "A calculation may also rest on runs that weren't added for it."]}}